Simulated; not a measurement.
{"material": "amorphous SiO₂/largely crystalline HfO₂ with an oxide layer of 50% Ce and 50% Ge", "family": "dipole layers between amorphous silica and largely crystalline hafnia", "design": {"dopant": "Ge", "codopant": "Ce", "share": 50}, "added_cations_1e14_per_cm2": {"Ce": 3.63, "Ge": 3.63}, "method": "Learned potentials made this structure. NEP89 quenched the two films, and PET-MAD relaxed them, and then, with every mass set to 25 u, melted the middle of the stack at 5000 K, held it at 3200 K for 4.5 ps, cooled it to 1400 K in 9 ps and then to 100 K, and relaxed it. r²SCAN at 500 eV (PAW, Γ point, dipole correction) then relaxed it for up to 12 steps, towards 0.12 eV/Å. Atoms tagged 0 stayed where the potentials put them, and those tagged 2 moved as one body. The undoped stacks' and crystalline oxides' values were calculated beforehand in the DFT code, with the same PAW files. A threshold shift is the vacuum step of a blank, which is the same stack with a layer of HfO₂, less this stack's.", "check_against_measurements": "This method missed its check: for six elements, differences between mean shifts were 0.32 V off, where 0.25 was allowed and predicting no change gives 0.44. That supports a large change's direction, and not its size. The other quantities are unchecked. No measured shift was compared for Ce. No measured shift was compared for Ge.", "limits": "There is no silicon channel, gate metal or fixed charge, and the layer was put at the interface by hand. The potentials have no explicit long-range electrostatics. PET-MAD's energies favour large dipoles more than r²SCAN's do, so it probably exaggerates differences between layers. The slab's free faces can set its gap. The melt's height is fixed by an assumed volume for each oxide, which the added thickness mostly repeats.", "note": "This is one small glass. Its step scatters from glass to glass by 0.6 to 1.2 V, depending on the layer, so only the mean of many is a prediction. A state's shares are as the DFT code divides it among the atoms, and another division would give other shares.", "zero_of_the_shifts": "The blank only adds HfO₂ to HfO₂, which should shift nothing, yet its vacuum step lies 0.26 ± 0.05 V from that of the stack with no layer, for an unknown cause. So the zero of these shifts is unsure by about that much, and those from the blank were mostly more negative than the measured ones.", "threshold_shift_of_all_cells_V": {"mean": -0.392, "standard_error": 0.061, "cells": 122, "mean_from_the_stack_with_no_layer": -0.126}, "r2SCAN": {"vacuum_step_hafnia_less_silica_eV": -1.317, "slab_gap_eV": 1.281, "highest_filled_state_shares": {"O": 0.95, "Si": 0.0, "Hf": 0.05, "Ge": 0.0, "Ce": 0.0}, "lowest_empty_state_shares": {"O": 0.04, "Si": 0.0, "Hf": 0.0, "Ge": 0.0, "Ce": 0.96}, "threshold_shift_V": 0.172, "largest_force_left_eV_per_angstrom": 0.104, "dopants": {"Ce": {"effective_coordination_number": 4.89, "oxygen_bond_angstrom": 2.233, "share_of_its_oxygens_on_Si": 0.43, "share_of_its_oxygens_on_Hf": 0.43}, "Ge": {"effective_coordination_number": 3.99, "oxygen_bond_angstrom": 1.772, "share_of_its_oxygens_on_Si": 0.2, "share_of_its_oxygens_on_Hf": 0.53}}, "Si_O_Si_bridges": 40, "oxygens_on_one_Si": 16, "O_O_bonds": 0}, "structure_from_the_learned_potentials": {"cell_angstrom": [10.5, 10.5, 29.0], "elements": "O O O O O O O O O Si O O Si Si O Si Si Si O O O O O O O Si O O O O O Si O O O O O O O O O O Si Si Si O Si O O O Si O O O Si Si O O Si Si Si O Si O Si Si O O Si O Si Si O Hf O O Hf Hf Hf O O Hf Hf O O O O Hf O O O O Hf Hf Hf Hf Hf O O O O Hf Hf O O O Hf O Hf O O O Hf Hf O O Hf O O Hf O Hf O O O Hf Hf O O O O O O Hf O O O O O O O O O O O Ge O O Ce O O O O O Ge Ge Ce O O Ge Ce O O O O O O Ce", "tags": "011011101101010001010010001001110010000111001101111111010001000001001111211122121221111211221111112221122222122211212222221212211111221222121111111111111111111111111111", "positions_angstrom": [[2.528, 2.356, 7.597], [1.666, 6.19, 10.414], [4.832, 8.647, 11.026], [9.384, 2.866, 5.324], [3.652, 6.543, 11.92], [9.643, 9.294, 14.462], [0.864, 0.11, 11.876], [5.701, 1.542, 7.983], [4.528, 2.252, 10.52], [1.548, 7.668, 9.71], [9.777, 0.232, 5.594], [1.584, 4.996, 12.827], [1.121, 2.605, 8.371], [2.038, 6.277, 11.995], [4.651, 5.591, 5.055], [5.046, 5.304, 8.209], [5.757, 1.38, 6.37], [0.427, 1.466, 11.069], [10.267, 6.33, 7.41], [1.044, 3.097, 14.566], [6.161, 8.542, 7.712], [0.676, 4.146, 8.215], [7.595, 3.958, 14.699], [8.3, 8.687, 6.043], [2.06, 7.514, 8.195], [2.782, 2.344, 5.979], [4.504, 0.685, 12.621], [6.246, 7.569, 5.269], [6.214, 5.723, 7.177], [10.439, 7.952, 9.902], [2.347, 8.869, 10.377], [9.168, 6.913, 10.146], [2.756, 3.814, 5.291], [6.211, 10.37, 5.895], [7.045, 2.098, 10.224], [10.495, 1.789, 7.53], [9.468, 9.701, 8.049], [2.093, 6.323, 5.886], [4.251, 1.66, 5.757], [7.43, 10.138, 9.663], [1.358, 1.977, 9.834], [4.742, 6.398, 9.385], [6.706, 8.83, 6.215], [8.045, 3.649, 5.911], [4.852, 7.037, 10.864], [3.017, 2.851, 12.66], [3.29, 5.213, 5.873], [9.487, 1.256, 10.362], [8.986, 7.057, 11.728], [6.203, 6.589, 11.647], [4.44, 2.24, 12.162], [5.633, 3.987, 8.951], [7.979, 0.223, 12.148], [1.352, 7.632, 12.603], [1.117, 7.121, 6.924], [6.068, 4.038, 14.154], [1.428, 1.684, 5.33], [7.371, 4.934, 5.083], [9.78, 4.975, 8.176], [1.536, 3.389, 13.052], [6.162, 5.963, 5.572], [6.855, 2.518, 5.934], [9.676, 9.382, 6.478], [8.59, 4.231, 7.351], [10.389, 1.69, 5.898], [7.797, 9.026, 8.589], [3.717, 4.89, 7.404], [0.492, 8.458, 6.233], [7.958, 0.834, 10.638], [9.31, 5.382, 9.661], [5.692, 2.437, 9.379], [9.245, 8.413, 15.8], [3.608, 9.13, 23.945], [4.673, 1.748, 16.546], [9.106, 5.398, 18.168], [4.208, 6.382, 18.196], [1.859, 2.729, 23.515], [1.859, 7.978, 23.513], [10.335, 9.414, 18.736], [7.11, 6.689, 23.882], [3.463, 2.898, 20.118], [3.608, 5.314, 22.414], [5.359, 7.977, 23.514], [3.585, 0.342, 20.332], [0.512, 1.016, 16.407], [5.385, 0.673, 18.335], [7.062, 5.95, 20.226], [0.112, 0.064, 22.414], [3.633, 6.337, 15.616], [4.816, 8.264, 13.903], [0.106, 3.879, 23.938], [5.358, 9.444, 22.125], [2.029, 1.685, 19.775], [5.294, 2.128, 19.801], [5.245, 6.85, 19.835], [2.03, 10.289, 16.32], [8.343, 5.118, 16.176], [5.765, 8.597, 18.859], [0.11, 6.69, 23.881], [3.61, 1.439, 23.887], [1.859, 4.193, 22.123], [7.122, 9.893, 18.084], [3.875, 9.577, 18.764], [8.861, 9.448, 22.121], [1.861, 1.467, 21.933], [8.862, 6.719, 21.927], [8.859, 2.727, 23.508], [0.11, 9.131, 23.939], [8.699, 1.665, 19.855], [7.106, 3.878, 23.934], [5.356, 1.465, 21.927], [7.11, 1.438, 23.878], [8.908, 6.676, 19.798], [4.725, 5.088, 16.83], [5.359, 6.716, 21.93], [4.022, 9.143, 16.69], [5.357, 2.728, 23.508], [8.858, 4.196, 22.12], [8.864, 1.468, 21.925], [0.108, 5.313, 22.413], [1.861, 6.715, 21.93], [7.109, 0.062, 22.412], [0.188, 0.345, 20.21], [3.609, 3.88, 23.941], [5.04, 3.507, 15.341], [7.108, 5.313, 22.413], [3.609, 0.062, 22.419], [0.01, 5.318, 20.227], [0.14, 7.856, 19.913], [2.369, 8.992, 14.714], [3.688, 5.541, 20.401], [6.338, 0.778, 15.997], [1.862, 9.442, 22.121], [8.86, 7.98, 23.51], [7.158, 2.884, 19.7], [3.609, 6.688, 23.885], [0.109, 1.438, 23.885], [5.356, 4.194, 22.119], [3.608, 8.132, 20.136], [7.109, 9.129, 23.938], [4.815, 3.284, 17.91], [9.081, 6.821, 15.535], [6.603, 5.549, 16.925], [0.42, 2.724, 12.09], [8.45, 8.42, 18.844], [10.282, 2.301, 15.513], [7.438, 8.345, 13.601], [1.886, 9.147, 18.283], [3.253, 9.432, 12.234], [8.008, 7.576, 9.235], [2.832, 0.979, 17.99], [5.664, 3.147, 12.838], [7.2, 0.282, 20.233], [8.854, 0.469, 18.244], [6.189, 7.204, 13.302], [3.73, 8.024, 15.324], [7.482, 0.078, 14.33], [5.858, 5.667, 14.102], [8.952, 1.55, 14.671], [0.036, 4.343, 18.489], [2.054, 6.644, 19.538], [9.773, 3.603, 16.643], [0.094, 2.748, 19.26], [1.538, 5.05, 18.029], [10.456, 8.768, 16.8], [3.234, 1.081, 15.437], [7.835, 9.113, 16.289], [9.954, 8.82, 12.42]]}, "structure_after_r2SCAN": {"cell_angstrom": [10.5, 10.5, 29.0], "elements": "O O O O O O O O O Si O O Si Si O Si Si Si O O O O O O O Si O O O O O Si O O O O O O O O O O Si Si Si O Si O O O Si O O O Si Si O O Si Si Si O Si O Si Si O O Si O Si Si O Hf O O Hf Hf Hf O O Hf Hf O O O O Hf O O O O Hf Hf Hf Hf Hf O O O O Hf Hf O O O Hf O Hf O O O Hf Hf O O Hf O O Hf O Hf O O O Hf Hf O O O O O O Hf O O O O O O O O O O O Ge O O Ce O O O O O Ge Ge Ce O O Ge Ce O O O O O O Ce", "tags": "011011101101010001010010001001110010000111001101111111010001000001001111211122121221111211221111112221122222122211212222221212211111221222121111111111111111111111111111", "positions_angstrom": [[2.528, 2.356, 7.597], [1.7, 6.188, 10.431], [4.856, 8.689, 10.965], [9.384, 2.866, 5.324], [3.695, 6.617, 11.925], [9.832, 9.313, 14.435], [0.925, 0.124, 11.875], [5.701, 1.542, 7.983], [4.598, 2.257, 10.522], [1.559, 7.654, 9.713], [9.777, 0.232, 5.594], [1.692, 4.994, 12.841], [1.121, 2.605, 8.371], [2.09, 6.292, 12.008], [4.651, 5.591, 5.055], [5.046, 5.304, 8.209], [5.757, 1.38, 6.37], [0.48, 1.481, 11.083], [10.267, 6.33, 7.41], [1.204, 3.102, 14.584], [6.161, 8.542, 7.712], [0.676, 4.146, 8.215], [7.727, 3.957, 14.708], [8.3, 8.687, 6.043], [2.06, 7.514, 8.195], [2.782, 2.344, 5.979], [4.604, 0.693, 12.589], [6.246, 7.569, 5.269], [6.214, 5.723, 7.177], [10.446, 7.928, 9.901], [2.336, 8.846, 10.413], [9.168, 6.893, 10.141], [2.756, 3.814, 5.291], [6.211, 10.37, 5.895], [7.115, 2.126, 10.173], [10.495, 1.789, 7.53], [9.468, 9.701, 8.049], [2.093, 6.323, 5.886], [4.251, 1.66, 5.757], [7.463, 10.144, 9.664], [1.39, 1.995, 9.835], [4.733, 6.402, 9.38], [6.706, 8.83, 6.215], [8.045, 3.649, 5.911], [4.883, 7.075, 10.838], [3.105, 2.846, 12.639], [3.29, 5.213, 5.873], [9.547, 1.26, 10.362], [9.022, 7.012, 11.725], [6.263, 6.651, 11.576], [4.54, 2.256, 12.163], [5.65, 3.996, 8.945], [8.021, 0.274, 12.124], [1.358, 7.616, 12.626], [1.117, 7.121, 6.924], [6.211, 4.071, 14.131], [1.428, 1.684, 5.33], [7.371, 4.934, 5.083], [9.78, 4.975, 8.176], [1.637, 3.387, 13.055], [6.162, 5.963, 5.572], [6.855, 2.518, 5.934], [9.676, 9.382, 6.478], [8.59, 4.231, 7.351], [10.389, 1.69, 5.898], [7.805, 9.03, 8.583], [3.717, 4.89, 7.404], [0.492, 8.458, 6.233], [8.009, 0.857, 10.61], [9.306, 5.365, 9.661], [5.736, 2.448, 9.362], [9.435, 8.465, 15.794], [3.917, 9.207, 23.898], [4.812, 1.848, 16.507], [9.384, 5.487, 18.116], [4.458, 6.462, 18.164], [2.168, 2.806, 23.468], [2.169, 8.055, 23.465], [10.644, 9.503, 18.695], [7.42, 6.766, 23.834], [3.755, 2.958, 20.083], [3.918, 5.391, 22.367], [5.669, 8.054, 23.466], [3.903, 0.417, 20.262], [0.748, 1.046, 16.468], [5.72, 0.733, 18.242], [7.363, 6.029, 20.177], [0.422, 0.141, 22.367], [3.841, 6.388, 15.593], [5.02, 8.301, 13.845], [0.416, 3.957, 23.891], [5.667, 9.521, 22.078], [2.342, 1.75, 19.733], [5.592, 2.188, 19.734], [5.531, 6.91, 19.796], [2.289, 10.356, 16.252], [8.543, 5.143, 16.145], [6.036, 8.643, 18.823], [0.419, 6.767, 23.834], [3.92, 1.517, 23.84], [2.169, 4.27, 22.076], [7.442, 9.928, 18.197], [4.177, 9.654, 18.693], [9.171, 9.525, 22.074], [2.171, 1.544, 21.886], [9.172, 6.796, 21.88], [9.168, 2.804, 23.461], [0.419, 9.208, 23.892], [9.026, 1.755, 19.816], [7.416, 3.955, 23.887], [5.665, 1.542, 21.88], [7.42, 1.515, 23.831], [9.209, 6.74, 19.765], [4.95, 5.149, 16.82], [5.668, 6.793, 21.882], [4.26, 9.187, 16.622], [5.667, 2.805, 23.461], [9.168, 4.274, 22.073], [9.174, 1.545, 21.878], [0.418, 5.39, 22.366], [2.171, 6.792, 21.882], [7.419, 0.139, 22.365], [0.487, 0.42, 20.18], [3.919, 3.958, 23.894], [5.139, 3.614, 15.31], [7.418, 5.39, 22.366], [3.919, 0.14, 22.371], [0.307, 5.372, 20.17], [0.469, 7.907, 19.82], [2.578, 9.015, 14.661], [4.005, 5.597, 20.353], [6.395, 0.964, 15.721], [2.171, 9.519, 22.074], [9.17, 8.057, 23.462], [7.462, 2.939, 19.66], [3.918, 6.766, 23.838], [0.419, 1.516, 23.838], [5.666, 4.272, 22.071], [3.875, 8.202, 20.053], [7.419, 9.206, 23.891], [5.094, 3.361, 17.9], [9.219, 6.879, 15.522], [6.828, 5.605, 16.906], [0.49, 2.731, 12.116], [8.742, 8.496, 18.884], [10.476, 2.301, 15.56], [7.645, 8.358, 13.543], [2.155, 9.348, 18.221], [3.329, 9.475, 12.214], [8.021, 7.582, 9.238], [3.193, 1.102, 17.896], [5.766, 3.158, 12.836], [7.508, 0.338, 20.195], [9.158, 0.55, 18.218], [6.372, 7.24, 13.233], [3.951, 8.06, 15.269], [7.632, 0.134, 14.319], [6.054, 5.702, 14.027], [9.171, 1.549, 14.704], [0.296, 4.408, 18.442], [2.351, 6.677, 19.484], [9.961, 3.623, 16.66], [0.372, 2.818, 19.232], [1.825, 5.056, 17.98], [10.671, 8.764, 16.781], [3.408, 1.163, 15.335], [8.056, 9.23, 16.305], [9.994, 8.787, 12.4]]}, "run_times": ["melt and quench of 2 cells with the learned potential PET-MAD, 64 runs (168 atoms): 2,917 to 5,629 s each on 4 vCPUs (AMD EPYC, Intel Xeon).", "r²SCAN relaxation, 128 runs (168 atoms): 474 to 12,619 s each on 16 vCPUs (AMD EPYC, Intel Xeon).", "HSE06 single point, 4 runs (168 atoms): 518 to 1,249 s each on 16 vCPUs (AMD EPYC, Intel Xeon)."]}